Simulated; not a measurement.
{"formula": "TlAgScCl6", "space_group": "C2", "property": "refractive index and optical absorption", "method": {"name": "r²SCAN+rVV10 by independent particles, moved to HSE06's gap, without excitons, local fields, phonons or spin–orbit coupling", "program": "dft", "known_error": "We have no test on magnets, and in our tests on 54 other crystals with direct gaps over 1.2 eV, it missed the refractive index measured below the gap by 3% on average."}, "notes": ["The onsets share the error of HSE06's gap. We have no test on such magnets, and in our tests on 44 magnetic insulators of 3d metals HSE06 missed the measured gap by 0.7 eV on average.", "The remaining notes are on the crystal's structure and ground state.", "Without a U, the gap in r²SCAN+rVV10 of a compound with moments on an open d shell can be several times too narrow.", "r²SCAN+rVV10 can choose the wrong magnetic order, or give one to a crystal that really has none."], "caution": "Some of these results are doubtful; see the notes after them.", "values": {"refractive_index_at_long_wavelengths": 2.31, "electronic_permittivity": 5.32, "refractive_index_at_589_nm": 1.78, "refractive_index_at_589_nm_by_polarisation": {"at 30° from a": 1.52, "at 25° from c": 1.73, "along b": 2.08}, "birefringence_at_long_wavelengths": 0.625, "birefringence_at_589_nm": 0.556, "abbe_number": null, "onset_of_direct_absorption_at_1_per_μm_eV": 1.18, "onset_above_band_gap_eV": 0.07, "onset_of_direct_absorption_at_10_per_μm_eV": 1.18, "direct_absorption_at_589_nm_per_μm": 3.5, "efficiency_of_an_ideal_solar_cell_0.5_μm_thick_by_direct_absorption_percent": 30.5}, "structure": {"cell": {"a": 6.924, "b": 11.032, "c": 6.635, "beta": 94.51}, "sites": [["Tl", "2a", 0, 0, 0], ["Ag", "2b", 0, 0.3217, 0.5], ["Sc", "2b", 0, 0.6652, 0.5], ["Cl", "4c", 0.1228, 0.4882, 0.7231], ["Cl", "4c", 0.1681, 0.7993, 0.7431], ["Cl", "4c", 0.2002, 0.1665, 0.6932]], "relaxed_in": "r²SCAN+rVV10", "starting_structure": "a calculated one from the Alexandria database"}, "ground_state": {"method": "r²SCAN+rVV10", "program": "dft", "energy_above_hull_meV_per_atom": 64, "magnetic_order": "antiferromagnetic"}, "notes_on_the_results": {"notes": ["Every transition is moved up by 0.65 eV, which makes the least direct gap 1.18 eV, as in HSE06. The band gap in HSE06 is 1.11 eV, and without phonons nothing is absorbed between the two.", "The transition across r²SCAN+rVV10's least direct gap is weak: its Kane energy 2|p|²/m is 0.10 eV, as a mean over polarisations. No transition at that point up to 3.0 eV higher has a mean Kane energy of 1 eV. But absorption is strong just above that gap, so the transition across the least direct gap doesn't describe the edge.", "Up to 8 eV, the mean ε₂, smoothed by 0.1 eV, has peaks of 1.6 at 2.7 eV, 1.8 at 4.3 eV, 2.9 at 5.8 eV and 4.5 at 7.4 eV.", "Light of 589 nm lies above the direct gap, so the index there is the real part of a complex one, which we haven't tested and which can change fast with the wavelength. The mean index rises by 0.1817 from 656 to 486 nm, for an Abbe number of 4.3, which doesn't count, since the crystal absorbs at or near those wavelengths.", "Sunlight (AM1.5G) offers 43.9 mA/cm² above the band gap of 1.11 eV, of which a film 500 nm thick on a mirror, with no reflection at its front, absorbs 40.4 by direct transitions. With only the radiative loss of a perfect absorber with that gap, a film's efficiency would be 30.5%. That is as uncertain as the absorption near the edge.", "The shift exceeds the gap that it corrects, so the strength of the absorption near the edge is uncertain. Where that absorption is strong, the index is uncertain too, even at long wavelengths. In a magnet one shift for all transitions is crude, and those within an ion's own shell, which colour many such crystals, are missing. If p, d or f levels of Tl form a band edge, spin–orbit coupling mixes them, which can brighten a weak or forbidden transition, though not one that parity forbids."]}, "run_times": {"this_property": ["HSE06 single point with band energies (18 atoms, 18 k-points, bands at 9 k-points, spin-polarised): 1.9 min on 16 vCPUs (Intel Xeon).", "r²SCAN+rVV10 single point with independent-particle optics (18 atoms, 96 k-points, 48-point k-mesh for the optics, 185 bands, k·p interpolation between the k-points, spin-polarised): 92 s on 16 vCPUs (AMD EPYC).", "r²SCAN+rVV10 single point with independent-particle optics (18 atoms, 96 k-points, 1 k-point for the optics, 38 empty bands, spin-polarised): 73 s on 16 vCPUs (Intel Xeon).", "Together these used 74 vCPU-minutes."]}}